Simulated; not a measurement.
{"formula": "TlGeCl3", "space_group": "P2_1/m", "property": "effective masses", "method": {"name": "r²SCAN+rVV10 without spin–orbit coupling or phonons, as the bare bands' conductivity masses, averaged over each edge's carriers at 300 K", "program": "The DFT code and BoltzTraP2 26.3.1", "known_error": "In our tests against HSE06 with spin–orbit coupling, r²SCAN's mean masses were 8% off for the electrons of 12 semiconductors and 13% off for the holes of nine, which were mostly too light."}, "notes": ["A carrier's mass is the harmonic mean over directions.", "The distance to the next band is the least at one k-point, among the states within 0.1 eV of the edge.", "Spin–orbit coupling on its heavy atoms can change the masses markedly.", "Coordinates of k are in the reciprocal axes of the conventional cell.", "The remaining notes are on the crystal's structure and ground state.", "Without spin–orbit coupling, the gap in r²SCAN+rVV10 of a halide of Tl or Pb is typically about 10% too narrow.", "With spin–orbit coupling a gap in r²SCAN+rVV10 is usually too narrow, so it needn't be nearer the real one than the gap without."], "caution": "Some of these results are doubtful; see the notes after them.", "values": {"electron_mass_mₑ": 1.0, "electron_masses_by_direction_mₑ": {"at 3° from a": 0.54, "along b": 0.97, "at 3° from the normal to the ab plane": 12}, "electron_density_of_states_mass_mₑ": 2.4, "effective_density_of_conduction_states_at_300_K_per_cm3": 9.1e+19, "conduction_bottom_at": "zone-boundary point k = (0.5, 0, −0.5)", "distance_to_the_next_conduction_band_eV": 0.15, "hole_mass_mₑ": 1.9, "hole_masses_by_direction_mₑ": {"at 3° from the normal to the bc plane": 1.1, "at 3° from c": 1.9, "along b": 5.8}, "hole_density_of_states_mass_mₑ": 4.2, "effective_density_of_valence_states_at_300_K_per_cm3": 2.2e+20, "valence_top_at": "near k = (0.49, 0.28, 0.07)", "distance_to_the_next_valence_band_eV": 0.0}, "structure": {"cell": {"a": 5.695, "b": 6.808, "c": 7.409, "beta": 103.89}, "sites": [["Tl", "2e", 0.1801, 0.25, 0.2843], ["Ge", "2e", 0.415, 0.25, 0.8833], ["Cl", "2e", 0.8155, 0.25, 0.8589], ["Cl", "4f", 0.2983, -0.0003, 0.6696]], "relaxed_in": "r²SCAN+rVV10", "starting_structure": "a calculated one from the Alexandria database"}, "ground_state": {"method": "r²SCAN+rVV10", "program": "dft", "energy_above_hull_meV_per_atom": 0, "magnetic_order": "none"}, "notes_on_the_results": {"notes": ["HSE06 puts the conduction bottom at zone-boundary point k = (0.5, 0, 0), so the electrons' masses may differ from these."]}, "run_times": {"this_property": ["r²SCAN+rVV10 single point with band energies, 6 runs (10 atoms, 36 k-points): from 5 s (bands at 63 k-points) to 12 s (bands at 282 k-points) on 16 vCPUs, summing to 59 s.", "r²SCAN+rVV10 single point with band energies (10 atoms, 36 k-points, bands at 2 k-points): 5 s on 4 vCPUs (AMD EPYC).", "BoltzTraP2, band interpolation and Boltzmann transport (10 atoms, 5 bands, 675 irreducible k-points): 26 s on 4 vCPUs (Intel Xeon).", "Together these used 18 vCPU-minutes."]}}